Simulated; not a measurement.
{"formula": "Li2Pb2US6", "space_group": "C2/m", "property": "refractive index and optical absorption", "method": {"name": "r²SCAN+rVV10 by independent particles, moved to HSE06's gap, without excitons, local fields, phonons or spin–orbit coupling", "program": "dft", "known_error": "In our tests on 54 crystals with direct gaps over 1.2 eV, it missed the refractive index measured below the gap by 3% on average, while Abbe numbers were about a quarter too high, and absorption near the edge was often only half the measured."}, "notes": ["The onsets share the error of HSE06's gap. In our three tests on gaps that end in an empty f level, HSE06 without spin–orbit coupling lay 0 to 1.1 eV above the measured optical gap.", "Coordinates of k are in the reciprocal axes of the conventional cell.", "The remaining notes are on the crystal's structure and ground state.", "Without spin–orbit coupling, the gap in r²SCAN+rVV10 of a compound of Pb, Bi or Po can be far wider than the real one, as it is in PbTe and Bi₂Te₃.", "With spin–orbit coupling a gap in r²SCAN+rVV10 is usually too narrow, so it needn't be nearer the real one than the gap without."], "caution": "Some of these results are doubtful; see the notes after them.", "structure": {"cell": {"a": 7.223, "b": 12.135, "c": 6.373, "beta": 107.47}, "sites": [["Li", "4g", 0, 0.1388, 0], ["Pb", "4h", 0, 0.3299, 0.5], ["U", "2c", 0, 0, 0.5], ["S", "4i", 0.2163, 0, 0.2546], ["S", "8j", 0.2109, 0.1516, 0.7441]], "relaxed_in": "r²SCAN+rVV10", "starting_structure": "a calculated one from the Alexandria database"}, "values": {"refractive_index_at_long_wavelengths": 2.63, "electronic_permittivity": 6.89, "refractive_index_at_589_nm": 2.92, "refractive_index_at_589_nm_by_polarisation": {"nearly perpendicular to the ab plane": 2.64, "at 5° from a": 3.01, "along b": 3.09}, "birefringence_at_long_wavelengths": 0.297, "birefringence_at_589_nm": 0.443, "abbe_number": null, "onset_of_direct_absorption_at_1_per_μm_eV": 2.51, "onset_above_band_gap_eV": 0.52, "onset_of_direct_absorption_at_10_per_μm_eV": 2.75, "direct_absorption_at_589_nm_per_μm": 0.2, "efficiency_of_an_ideal_solar_cell_0.5_μm_thick_by_direct_absorption_percent": 12.5}, "ground_state": {"method": "r²SCAN+rVV10", "program": "dft", "energy_above_hull_meV_per_atom": 60, "magnetic_order": "none"}, "notes_on_the_results": {"notes": ["Every transition is moved up by 0.99 eV, which makes the least direct gap 2.03 eV, as in HSE06. The band gap in HSE06 is 2.00 eV, and without phonons nothing is absorbed between the two.", "The transition across r²SCAN+rVV10's least direct gap, at the zone-boundary point k = (0.5, 0.5, 0), is forbidden or nearly so: its Kane energy 2|p|²/m is under 0.01 eV. The first transition at that point whose mean Kane energy is 1 eV or more lies 2.90 eV higher.", "Direct absorption that is under 1 per μm, but can still matter in a thick piece, begins at the least direct gap of 2.03 eV.", "The polarisations' onsets lie close together: their spread, from where one reaches 1 per μm to where all do, is 0.05 eV.", "Up to 9 eV, the mean ε₂, smoothed by 0.1 eV, has peaks of 6.1 at 3.2 eV and 14 at 5.6 eV.", "Light of 589 nm lies above the direct gap, so the index there is the real part of a complex one, which we haven't tested and which can change fast with the wavelength. The mean index rises by 0.4123 from 656 to 486 nm, for an Abbe number of 4.7, which doesn't count, since the crystal absorbs at or near those wavelengths.", "Sunlight (AM1.5G) offers 14.6 mA/cm² above the band gap of 2.00 eV, of which a film 500 nm thick on a mirror, with no reflection at its front, absorbs 8.1. With only the radiative loss of a perfect absorber with that gap, a film's efficiency would be 12.5%.", "With an empty 5f shell, the real absorption can begin far under HSE06's gap. UO₃'s begins about 1 eV under it (Wei et al., Chem. Sci. 16, 6744, 2025), and uranyl salts absorb from 2.5 eV (Skrodzki et al., Sci. Rep. 8, 11629, 2018), though our HSE06 gives UO₂F₂ a gap of 5.0 eV. If p, d or f levels of Pb and uranium form a band edge, spin–orbit coupling mixes them, which can brighten a weak or forbidden transition, though not one that parity forbids. r²SCAN+rVV10 misplaces the f levels of uranium, so the transitions from or to them are unreliable.", "Spin–orbit coupling, which is left out, narrows the least direct gap by 0.23 eV, and may move the onsets by as much. The absorption at 589 nm could then be much stronger."]}, "run_times": {"this_property": ["HSE06 single point with band energies (11 atoms, 80 k-points, bands at 4 k-points): 2.1 min on 16 vCPUs (AMD EPYC).", "r²SCAN+rVV10 single point with independent-particle optics (11 atoms, 80 k-points, 104 bands, k·p interpolation between the k-points): 89 s on 4 vCPUs (AMD EPYC).", "r²SCAN+rVV10 single point with independent-particle optics (11 atoms, 80 k-points, 1 k-point for the optics, 29 empty bands): 37 s on 4 vCPUs (AMD EPYC).", "Together these used 43 vCPU-minutes."]}}